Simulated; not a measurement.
{"formula": "Sr2ZnO3", "space_group": "C2/c", "property": "relaxed structure and formation energy", "method": {"name": "r²SCAN", "program": "dft", "known_error": "On oxides and halides in our tests, it missed measured formation enthalpies by 0.07 eV per atom and volumes by 1% on average. Its competing phases and elements may have used one too. Put on one zero, their energies agreed within 0.13 meV per atom in nine of ten, but about one magnetic run in fifty ended in another state."}, "notes": ["A learned potential took the relaxation's first steps, and DFT finished it. No distortion of lower symmetry was looked for, except any that an order of spins or orbitals brings, so the crystal may be unstable against one.", "The hull is built from a list of measured and predicted phases of these elements, in the same method. Most of those were relaxed by a learned potential and then loosely by DFT, which in a few left the potential's cell as it was.", "A label such as Sr1 counts that element's sites, in the structure's order.", "The formation energy is relative to fcc Sr (ferromagnetic in r²SCAN, unlike the real metal; the moments lower that metal by about 8 meV per Sr atom), hcp Zn and O₂ molecules.", "The gap in r²SCAN is typically 20 to 30% too narrow, by our tests."], "structure": {"cell": {"a": 5.593, "b": 10.889, "c": 11.909, "beta": 93.98}, "sites": [["Sr", "8f", 0.2325, 0.1045, 0.4255], ["Sr", "8f", 0.231, 0.2086, 0.8482], ["Zn", "8f", 0.2214, 0.4952, 0.3384], ["O", "4e", 0, 0.6065, 0.25], ["O", "4e", 0, 0.9872, 0.25], ["O", "8f", 0.1754, 0.3208, 0.3695], ["O", "8f", 0.2224, 0.0998, 0.0282]], "relaxed_in": "r²SCAN", "before_relaxation": {"source": "a calculated one from the Alexandria database", "space_group": "C2/c", "cell": {"a": 5.736, "b": 10.983, "c": 11.994, "beta": 93.77}, "sites": [["Sr", "8f", 0.2263, 0.1046, 0.4256], ["Sr", "8f", 0.2337, 0.2088, 0.8487], ["Zn", "8f", 0.2211, 0.4954, 0.3383], ["O", "4e", 0, 0.6073, 0.25], ["O", "4e", 0, 0.9836, 0.25], ["O", "8f", 0.1684, 0.3207, 0.3708], ["O", "8f", 0.2141, 0.1005, 0.0278]]}}, "values": {"formation_energy_eV_per_atom": -2.53, "energy_above_hull_meV_per_atom": 10, "cohesive_energy_eV_per_atom": 4.79, "band_gap_eV": 3.14, "gap_is_direct": true, "least_direct_gap_eV": 3.14, "density_g_per_cm3": 5.3, "volume_Å3_per_atom": 15.07, "magnetic_order": "none", "dimensions_of_bonding": 3, "is_polar": false, "nearest_neighbours_Å": {"Zn–O": 1.94, "Sr–O": 2.45}, "neighbours": {"Sr1": "7 O (6 at 2.46 to 2.70 and 1 at 3.06 Å) and 1 Zn at 3.01 Å", "Sr2": "7 O (6 at 2.45 to 2.71 and 1 at 3.15 Å) and 2 Zn at 3.16 and 3.23 Å", "Zn": "4 O (1 at 1.94, 2 at 1.96 and 1 at 1.98 Å) [ZnO₄, with angles of 98 to 128°]", "O1": "2 Zn at 1.98 Å (105° apart) and 4 Sr (2 at 2.62 and 2 at 2.65 Å)", "O2": "2 Zn at 1.94 Å (175° apart) and 4 Sr (2 at 2.70 and 2 at 2.71 Å)", "O3 and O4": "1 Zn at 1.96 Å and 5 Sr (4 at 2.45 to 2.70 and 1 at 3.06 to 3.15 Å)"}, "shortest_distances_of_other_pairs_Å": {"Zn–Zn": 3.14, "Sr–Sr": 3.36}, "lowest_mixture_of_other_formulas": [{"formula": "SrZnO2", "space_group": "Pnma", "share_of_atoms": 0.667, "formation_energy_eV_per_atom": -2.323, "structure_is_from": "the Materials Project"}, {"formula": "SrO", "space_group": "Fm-3m", "share_of_atoms": 0.333, "formation_energy_eV_per_atom": -2.976, "structure_is_from": "the Materials Project"}], "energy_above_that_mixture_meV_per_atom": 10}, "notes_on_the_results": {"notes": ["Through its 7 O, Sr1 shares a face with 1 Sr, edges with 8 Sr and 4 Zn, and corners with 7 Sr and 1 Zn. Through its 7 O, Sr2 shares faces with 2 Sr, edges with 7 Sr and 3 Zn, and corners with 5 Sr and 3 Zn. Through its 4 O, Zn shares edges with 7 Sr, and corners with 4 Sr and 2 Zn (Zn–O–Zn 105 to 175°).", "Another structure of this formula, one built by analogy with a form of Sr₂ZnS₃, in space group Pnma, lies 4 meV per atom below the crystal, which counts as a tie, and its volume is about 3% smaller.", "The relaxed crystal is itself among the listed phases, one built by analogy with a form of Ba₂ZnO₃.", "No moments survive from a start with parallel spins.", "The band gap is direct, at Γ."]}, "run_times": {"relaxation_and_ground_state": ["The learned potential PET-MAD, first guess at the structure, which DFT may not use (24 atoms): 19 s on 4 vCPUs (AMD EPYC).", "r²SCAN single point, 2 runs (24 atoms): 10 s (30 k-points, spin-polarised) and 14 s (147 k-points) on 16 vCPUs (AMD EPYC).", "r²SCAN relaxation (24 atoms, 30 k-points, 5 steps): 9 s on 16 vCPUs (AMD EPYC).", "r²SCAN single point with band energies (24 atoms, 30 k-points, bands at 67 k-points): 13 s on 16 vCPUs (AMD EPYC).", "r²SCAN single point with band energies (24 atoms, 30 k-points, bands at 5 k-points): 10 s on 4 vCPUs (AMD EPYC).", "Together these used 14 vCPU-minutes."]}}